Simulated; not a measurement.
{"formula": "BiNpO4", "space_group": "P4/mmm", "property": "effective masses", "method": {"name": "r²SCAN without spin–orbit coupling or phonons, as the bare bands' conductivity masses, averaged over each edge's carriers at 300 K", "program": "The DFT code and BoltzTraP2 26.3.1", "known_error": "Our tests don't cover masses that fail their checks, or that are from a gap under 0.1 eV."}, "notes": ["Carrier masses, by BoltzTraP2 on the DFT code's bands in r²SCAN without spin–orbit coupling, whose gap is 0.10 eV. They are averaged over the carriers in all of a band edge's valleys at 300 K, with one relaxation time. The figures in these notes are only a guide, and aren't given as values.", "Values are capped at 50 mₑ. A heavier mass is only rough, and the interpolation's noise can make it far too light.", "In reality an actinide's 5f bands are much changed by spin–orbit coupling and by correlation, which are left out, so the figures for any edge that is made of them are only a rough guide.", "The remaining notes are on the crystal's structure and ground state.", "A partly filled 5f shell has several states in r²SCAN, and a calculation can end in one that is up to 0.1 eV per atom above the lowest, with another gap and another ranking of the magnetic orders.", "The ground state's moments on neptunium are the spins alone, without the orbital moments that spin–orbit coupling brings. The real moments on neptunium, and their order, may be quite different, or they may vanish.", "r²SCAN puts the filled 5f levels of neptunium too high and the empty ones too low, so the real gap may be much wider than r²SCAN's, as it was by 1.5 to 2 eV in our tests of three dioxides.", "r²SCAN can choose the wrong magnetic order, or give one to a crystal that really has none."], "caution": "Some of these results are doubtful; see the notes after them.", "values": {"electron_mass_mₑ": null, "hole_mass_mₑ": null}, "structure": {"cell": {"a": 3.812, "c": 5.501}, "sites": [["Bi", "1a", 0, 0, 0], ["Np", "1d", 0.5, 0.5, 0.5], ["O", "4i", 0, 0.5, 0.2704]], "relaxed_in": "r²SCAN", "starting_structure": "a calculated one, made by putting other elements into a structure from the Materials Project or the Crystallography Open Database and relaxing it with the learned potential PET-OMat"}, "ground_state": {"method": "r²SCAN", "program": "dft", "energy_above_hull_meV_per_atom": 78, "magnetic_order": "ferromagnetic", "kind_of_order_is_decided_in_this_method": false}, "notes_on_the_results": {"notes": ["Electrons, whose edge lies at Γ: 1.74 mₑ in the ab plane and over 260 along c, with a harmonic mean of 2.61. Their density-of-states mass, that of one band with both spins which would hold as many carriers as all their valleys do, is 3.43 mₑ. At the edge's own wavevector, the next band of its spin lies 1.04 eV higher. Among the states within 0.1 eV of the edge, that vertical distance falls to about 0.72 eV. The other spin's edge lies about 1.10 eV higher.", "Holes, whose edge lies at R: 0.43 mₑ in the ab plane and 0.19 along c, with a harmonic mean of 0.31. Their density-of-states mass, that of one band with both spins which would hold as many carriers as all their valleys do, is 0.35 mₑ. At the edge's own wavevector, the next band of its spin lies 0.57 eV lower. Among the states within 0.1 eV of the edge, that vertical distance falls to about 0.46 eV. The other spin's edge lies about 0.13 eV lower.", "With a gap under 0.1 eV the masses are unsure, since a slight error in the levels could close it, or change a light mass greatly.", "The remaining notes are on the crystal's structure and ground state.", "The magnetic order is undecided, since the lowest states are too close to rank with confidence.", "The gap depends on the order: in r²SCAN and on the same k-points, another state, with opposed spins and no net moment, has a gap that is 0.06 eV wider."]}, "run_times": {"this_property": ["r²SCAN single point with band energies, 3 runs (6 atoms, 1,176 k-points, spin-polarised): from 60 s (bands at 1 k-point) to 75 s (bands at 97 k-points) on 4 vCPUs (Intel Xeon), summing to 3.3 min.", "r²SCAN single point with band energies, 4 runs (6 atoms, 1,176 k-points, spin-polarised): from 19 s (bands at 179 k-points) to 29 s (bands at 320 k-points) on 16 vCPUs (Intel Xeon), summing to 1.7 min.", "BoltzTraP2, band interpolation and Boltzmann transport (6 atoms, 6 bands, 592 irreducible k-points): 35 s on 4 vCPUs (Intel Xeon).", "Together these used 43 vCPU-minutes."]}}